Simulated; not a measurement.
{"formula": "La8RuIr5", "space_group": "I-4", "property": "plasma frequency and Fermi velocity", "method": {"name": "r²SCAN", "program": "The DFT code and BoltzTraP2 26.3.1", "known_error": "In our tests on 28 metals, its plasma frequencies missed the measured ones by 13% in the median and were mostly too high, most of all in the magnets Fe and FeSn, at 1.7 and 2.6 times the measured."}, "notes": ["BoltzTraP2 interpolated the bands from 1760 irreducible k-points. The sums over the Fermi surface are at 300 K, without spin–orbit coupling. The plasma frequency is Drude's, unscreened. All electrons are taken to have one mean free path λ, which isn't calculated. Correlations that make electrons heavier are left out."], "structure": {"cell": {"a": 8.949, "c": 9.025}, "sites": [["La", "8g", 0.0534, 0.3032, 0.9347], ["La", "8g", 0.0596, 0.1935, 0.3208], ["Ru", "2a", 0, 0, 0], ["Ir", "2c", 0, 0.5, 0.25], ["Ir", "8g", 0.1232, 0.2476, 0.6275]], "relaxed_in": "r²SCAN", "starting_structure": "a calculated one from the Alexandria database"}, "values": {"plasma_frequency_eV": 1.91, "rms_fermi_velocity_1e5_m_per_s": 2.39, "resistivity_times_mean_free_path_1e-16_ohm_m2": 36.7, "lowest_plasma_frequency_eV": 1.79, "highest_plasma_frequency_eV": 1.96, "resistivity_times_mean_free_path_along_best_axis_1e-16_ohm_m2": 34.9, "resistivity_times_mean_free_path_along_worst_axis_1e-16_ohm_m2": 40.9}, "ground_state": {"method": "r²SCAN", "program": "dft", "energy_above_hull_meV_per_atom": 24, "magnetic_order": "none"}, "notes_on_the_results": {"notes": ["The plasma frequency is 1.96 eV in the ab plane and 1.79 along c, with a root mean square of 1.91. On their own k-mesh, these sums have 0.63 states per eV and atom at the Fermi level.", "The resistivity times λ is 34.9 × 10⁻¹⁶ Ω m² in the ab plane and 40.9 along c, with a harmonic mean of 36.7."]}, "run_times": {"this_property": ["r²SCAN single point with band energies, 10 runs (14 atoms, 5×5×5 k-mesh): from 19 s (bands at 36 k-points) to 2.6 min (bands at 880 k-points) on 16 vCPUs (AMD EPYC), summing to 13 min.", "BoltzTraP2, band interpolation and Boltzmann transport, 5 runs (14 atoms, 6 bands): from 3 s (36 irreducible k-points) to 17 s (1,760 irreducible k-points) on 4 vCPUs (AMD EPYC), summing to 31 s.", "Together these used 3.5 vCPU-hours."]}}